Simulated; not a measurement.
{"formula": "TiFe6Al6", "space_group": "Immm", "property": "plasma frequency and Fermi velocity", "method": {"name": "r²SCAN", "program": "The DFT code and BoltzTraP2 26.3.1", "known_error": "In our tests on 28 metals, its plasma frequencies missed the measured ones by 13% in the median and were mostly too high, most of all in the magnets Fe and FeSn, at 1.7 and 2.6 times the measured."}, "notes": ["BoltzTraP2 interpolated the bands from 530 irreducible k-points. The sums over the Fermi surface are at 300 K, without spin–orbit coupling. The plasma frequency is Drude's, unscreened. All electrons are taken to have one mean free path λ, which isn't calculated. Correlations that make electrons heavier are left out.", "These are the figures of the magnetic order that is given, and can change much with that order.", "The remaining notes are on the crystal's structure and ground state.", "r²SCAN can give a metal moments that are too large, or that the real one lacks, and can choose the wrong order."], "structure": {"cell": {"a": 4.896, "b": 8.423, "c": 8.46}, "sites": [["Ti", "2a", 0, 0, 0], ["Fe", "4h", 0, 0.2584, 0.5], ["Fe", "8k", 0.25, 0.25, 0.25], ["Al", "4g", 0, 0.3275, 0], ["Al", "4i", 0, 0, 0.3402], ["Al", "4j", 0.5, 0, 0.1779]], "relaxed_in": "r²SCAN", "starting_structure": "a calculated one, made by putting other elements into a structure from the Materials Project or the Crystallography Open Database and relaxing it with the learned potential PET-OMat"}, "values": {"plasma_frequency_eV": 2.83, "rms_fermi_velocity_1e5_m_per_s": 3.43, "resistivity_times_mean_free_path_1e-16_ohm_m2": 23.6, "lowest_plasma_frequency_eV": 2.09, "highest_plasma_frequency_eV": 3.89, "resistivity_times_mean_free_path_along_best_axis_1e-16_ohm_m2": 13.3, "resistivity_times_mean_free_path_along_worst_axis_1e-16_ohm_m2": 38.7, "spin_polarisation_of_current_percent": 0}, "ground_state": {"method": "r²SCAN", "program": "dft", "energy_above_hull_meV_per_atom": 0, "magnetic_order": "ferromagnetic"}, "notes_on_the_results": {"notes": ["The plasma frequency is 3.89 eV along b, 2.14 along c and 2.09 along a, with a root mean square of 2.83.", "The resistivity times λ is 13.3 × 10⁻¹⁶ Ω m² along b, 37.8 along a and 38.7 along c, with a harmonic mean of 23.6.", "The mean plasma frequency is 2.00 eV for the majority spin and 2.01 eV for the minority spin, which add in squares. In these sums the two spins have 0.14 and 0.21 states per eV and atom, with root-mean-square velocities of 3.80 and 3.15 × 10⁵ m/s. With one relaxation time, the current's spin polarisation is 0%."]}, "run_times": {"this_property": ["r²SCAN single point with band energies, 6 runs (13 atoms, 576 k-points, spin-polarised): from 25 s (bands at 89 k-points) to 47 s (bands at 320 k-points) on 16 vCPUs (AMD EPYC), summing to 3.4 min.", "BoltzTraP2, band interpolation and Boltzmann transport, 3 runs (13 atoms, 13 bands): from 5 s (89 irreducible k-points) to 7 s (530 irreducible k-points) on 4 vCPUs (AMD EPYC), summing to 17 s.", "Together these used 55 vCPU-minutes."]}}